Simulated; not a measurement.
{"formula": "InCrWO6", "space_group": "P-31c", "property": "infrared spectrum", "method": {"name": "r²SCAN+U (U = 1 eV on Cr and 3 eV on W), from the harmonic vibrations at Γ and the Born charges, with those charges from Berry phases, and with the electronic permittivity in HSE06", "program": "dft", "known_error": "In our tests of r²SCAN on 200 measured infrared and Raman lines of 41 crystals, half of the frequencies were within 1.6% and nine in ten within 7%, soft ones worst, but no intensity was compared with a measurement; none of those tests was on a magnet."}, "notes": ["In our tests HSE06's electronic permittivity was 5% below the measured one in MnO, and 7 to 25% below PBEsol+U's in four oxides.", "By symmetry, the optical modes are 3A1g + 8Eg, seen in Raman spectra alone; 5A2u + 9Eu, seen in infrared spectra alone; and 4A1u + 5A2g, seen in neither.", "Only a few kinds of bond are examined in naming a mode's motion, so it may also stretch others.", "The lines are at their harmonic, transverse frequencies. Stability away from Γ wasn't calculated. Intensities are areas, averaged over directions and for a mole of the formula as it's written. A relative one has the largest as 100, and is null where symmetry forbids the line. Brackets give the direction of the field that is absorbed. Only the main shares of the kinetic energy are given.", "The values leave out spin–orbit coupling.", "The remaining notes are on the crystal's structure and ground state.", "In our tests on oxides, the gap in r²SCAN with a U missed measured ones by 0.5 eV on average, and was about as often too wide as too narrow.", "r²SCAN+U can choose the wrong magnetic order, or give one to a crystal that really has none."], "values": {"infrared_active_lines": 14, "strongest_line_cm-1": 450, "its_intensity_km_per_mol": 3308, "total_intensity_km_per_mol": 9933, "highest_polar_longitudinal_frequency_cm-1": 769, "lines": [{"frequency_cm-1": 102, "symmetry": "Eg", "relative_intensity": null, "raman_active": true, "kinetic_energy": "W 60%, O 24%, Cr 16%"}, {"frequency_cm-1": 128, "symmetry": "A2g", "relative_intensity": null, "raman_active": false, "kinetic_energy": "W 87%"}, {"frequency_cm-1": 133, "symmetry": "A2u (∥ c)", "relative_intensity": 13, "raman_active": false, "kinetic_energy": "Cr 38%, O 31%, In 17%"}, {"frequency_cm-1": 133, "symmetry": "Eu (⊥ c)", "relative_intensity": 7, "raman_active": false, "kinetic_energy": "In 88%"}, {"frequency_cm-1": 174, "symmetry": "A2u (∥ c)", "relative_intensity": 2, "raman_active": false, "kinetic_energy": "In 45%, W 34%"}, {"frequency_cm-1": 186, "symmetry": "Eu (⊥ c)", "relative_intensity": 5, "raman_active": false, "kinetic_energy": "In 73%, W 19%"}, {"frequency_cm-1": 192, "symmetry": "A2g", "relative_intensity": null, "raman_active": false, "kinetic_energy": "Cr 76%, O 23%"}, {"frequency_cm-1": 203, "symmetry": "A1u", "relative_intensity": null, "raman_active": false, "kinetic_energy": "In 97%"}, {"frequency_cm-1": 221, "symmetry": "Eu (⊥ c)", "relative_intensity": 7, "raman_active": false, "kinetic_energy": "O 86%"}, {"frequency_cm-1": 246, "symmetry": "Eg", "relative_intensity": null, "raman_active": true, "kinetic_energy": "O 67%, W 18%, Cr 15%"}, {"frequency_cm-1": 285, "symmetry": "Eu (⊥ c)", "relative_intensity": 50, "raman_active": false, "kinetic_energy": "O 59%, W 25%"}, {"frequency_cm-1": 301, "symmetry": "Eg", "relative_intensity": null, "raman_active": true, "kinetic_energy": "O 81%, W 17%"}, {"frequency_cm-1": 322, "symmetry": "A2u (∥ c)", "relative_intensity": 0, "raman_active": false, "kinetic_energy": "O 66%, Cr 16%"}, {"frequency_cm-1": 342, "symmetry": "A2g", "relative_intensity": null, "raman_active": false, "kinetic_energy": "O 88%"}, {"frequency_cm-1": 363, "symmetry": "Eu (⊥ c)", "relative_intensity": 12, "raman_active": false, "kinetic_energy": "Cr 50%, O 47%"}, {"frequency_cm-1": 372, "symmetry": "Eg", "relative_intensity": null, "raman_active": true, "kinetic_energy": "O 50%, Cr 48%"}, {"frequency_cm-1": 386, "symmetry": "A1u", "relative_intensity": null, "raman_active": false, "kinetic_energy": "O 100%"}, {"frequency_cm-1": 411, "symmetry": "A1g", "relative_intensity": null, "raman_active": true, "kinetic_energy": "O 100%"}, {"frequency_cm-1": 450, "symmetry": "Eu (⊥ c)", "relative_intensity": 100, "raman_active": false, "kinetic_energy": "O 82%, Cr 17%", "motion": "stretches Cr–O"}, {"frequency_cm-1": 458, "symmetry": "Eg", "relative_intensity": null, "raman_active": true, "kinetic_energy": "O 88%", "motion": "stretches Cr–O"}, {"frequency_cm-1": 484, "symmetry": "A2g", "relative_intensity": null, "raman_active": false, "kinetic_energy": "O 91%", "motion": "stretches Cr–O"}, {"frequency_cm-1": 491, "symmetry": "A2u (∥ c)", "relative_intensity": 3, "raman_active": false, "kinetic_energy": "O 87%", "motion": "stretches Cr–O"}, {"frequency_cm-1": 502, "symmetry": "Eu (⊥ c)", "relative_intensity": 20, "raman_active": false, "kinetic_energy": "O 97%", "motion": "stretches Cr–O"}, {"frequency_cm-1": 506, "symmetry": "Eg", "relative_intensity": null, "raman_active": true, "kinetic_energy": "O 96%", "motion": "stretches Cr–O"}, {"frequency_cm-1": 574, "symmetry": "A2u (∥ c)", "relative_intensity": 52, "raman_active": false, "kinetic_energy": "O 83%", "motion": "stretches W–O"}, {"frequency_cm-1": 585, "symmetry": "Eg", "relative_intensity": null, "raman_active": true, "kinetic_energy": "O 97%", "motion": "stretches W–O"}, {"frequency_cm-1": 595, "symmetry": "A1g", "relative_intensity": null, "raman_active": true, "kinetic_energy": "O 100%", "motion": "stretches Cr–O"}, {"frequency_cm-1": 599, "symmetry": "A1u", "relative_intensity": null, "raman_active": false, "kinetic_energy": "O 98%", "motion": "stretches Cr–O"}, {"frequency_cm-1": 616, "symmetry": "Eg", "relative_intensity": null, "raman_active": true, "kinetic_energy": "O 97%", "motion": "stretches W–O"}, {"frequency_cm-1": 628, "symmetry": "Eu (⊥ c)", "relative_intensity": 28, "raman_active": false, "kinetic_energy": "O 98%", "motion": "stretches W–O"}, {"frequency_cm-1": 645, "symmetry": "Eu (⊥ c)", "relative_intensity": 3, "raman_active": false, "kinetic_energy": "O 96%", "motion": "stretches W–O"}, {"frequency_cm-1": 748, "symmetry": "A2g", "relative_intensity": null, "raman_active": false, "kinetic_energy": "O 86%", "motion": "stretches W–O"}, {"frequency_cm-1": 809, "symmetry": "A1u", "relative_intensity": null, "raman_active": false, "kinetic_energy": "O 99%", "motion": "stretches W–O"}, {"frequency_cm-1": 813, "symmetry": "A1g", "relative_intensity": null, "raman_active": true, "kinetic_energy": "O 100%", "motion": "stretches W–O"}]}, "structure": {"cell": {"a": 5.061, "c": 9.218}, "sites": [["In", "2b", 0, 0, 0], ["Cr", "2c", "1/3", "2/3", 0.25], ["W", "2d", "2/3", "1/3", 0.25], ["O", "12i", 0.0097, 0.358, 0.6356]], "relaxed_in": "r²SCAN+U (U = 1 eV on Cr and 3 eV on W)", "starting_structure": "a calculated one from the Alexandria database"}, "ground_state": {"method": "r²SCAN+U", "program": "dft", "energy_above_hull_meV_per_atom": 10, "magnetic_order": "antiferromagnetic"}, "notes_on_the_results": {"notes": ["The Born charges, as means over directions and each element's atoms, are 4.12 for In, 2.91 for Cr, 7.73 for W and −2.46 for O. A line's dipole needn't follow from the mean Born charges, since their principal values run from 1.48 to 3.63 for Cr, from 5.86 to 8.66 for W and from −3.81 to −1.11 for O."]}, "run_times": {"this_property": ["r²SCAN+U finite-difference Γ-point phonons with their ground state (18 atoms, 75 k-points, spin-polarised): 3.0 min on 16 vCPUs (AMD EPYC).", "r²SCAN+U single point with Berry-phase polarisation (18 atoms, 144 k-points, spin-polarised): 38 s on 4 vCPUs (AMD EPYC).", "r²SCAN+U single point with Berry-phase polarisation, 9 runs (18 atoms, 144 k-points, spin-polarised): 25 to 34 s each on 16 vCPUs (AMD EPYC), summing to 4.2 min.", "HSE06 single point (18 atoms, 32 k-points, spin-polarised): 48 s on 16 vCPUs (AMD EPYC).", "HSE06 DFPT permittivity and Born charges with their ground state (18 atoms, 32 k-points, further k-points of its own for the field's response, spin-polarised): 3.6 min on 32 vCPUs (AMD EPYC).", "Together these used 4.1 vCPU-hours."]}}